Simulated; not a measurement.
{"material": "amorphous Nb₀.₈Ta₀.₂O₂.₁₄N₀.₂₄ on Si", "family": "amorphous insulators on silicon, germanium and other cubic channels", "design": {"channel": "Si", "host": "Nb", "guest": "Ta", "share": 0.2, "nitrogen": 0.1}, "what": "one cell of amorphous Nb₀.₈Ta₀.₂O₂.₁₄N₀.₂₄", "formula": "Nb24Ta6N8O63", "method": "Quenched from the melt with the learned potential PET-MAD, which also gave the vibrations, and relaxed with its cell in r²SCAN (our DFT code). The gap with vibrations is from one snapshot, so its difference from the gap at rest is noisy. A gap is at Γ. It passes over one filled level for every 20 anions, and up to as many empty ones that are spread over fewer than ten atoms. The optical permittivity is from r²SCAN in VASP.", "check_against_measurements": {"summary": "This method failed its check, against internal photoemission from one group on 12 channels and photoemission from seven groups on silicon. Between channels, a change in the insulator's conduction edge over the channel's valence edge was 0.68 eV off (root mean square), where 0.5 was allowed and predicting no change gives 0.70. A change of insulator was 0.69 eV off for electrons, against 0.64, and 0.87 for holes, against 0.92. Without silica, both were about twice as far off as predicting no change. Against internal photoemission, the conduction edges of insulators other than silica lay 0.5 eV too low on silicon, on average, and 0.5 eV too high on germanium. Barriers for holes were 0.7 eV too high on average, and Al₂O₃'s and HfO₂'s on silicon 0.9 to 2.3 eV too high. Nine of the alloy channels weren't compared, SiGe among them. The channel's gap, which the barrier for electrons subtracts, is unchecked, as are the density, the permittivity and the bonds.", "properties": {}}, "caveats": ["By our own rule, a cell is partly crystallised if its cations' strongest Bragg peak is over half a perfect crystal's. Glassy ones have 0.15 to 0.4 of it, and some lie between.", "The hybrid's gaps of these glasses can miss those of real films by about 2 eV either way. Silica's is 9.9 eV against a measured 8.9 (Afanas'ev and Stesmans, 2000)."], "quench_ps": 14.1, "partly_crystallised": false, "gap_ev": {"r2scan": 3.084, "hse06": 3.926, "dielectric_dependent_pbe0": 4.846, "dielectric_dependent_pbe0_with_vibrations": 4.797}, "cations": {"Nb": {"anions_around": 5.375, "median_bond_angstrom": 1.972}, "Ta": {"anions_around": 5.333, "median_bond_angstrom": 1.946}}, "largest_force_left_ev_angstrom": 0.044, "structure_from_learned_potential": {"lattice_angstrom": [[12.314, 0.0, 0.0], [0.0, 12.314, 0.0], [0.0, 0.0, 12.314]], "sites_fractional": [["O", 0.8435, 0.3785, 0.1952], ["O", 0.9976, 0.7132, 0.0156], ["O", 0.4848, 0.9346, 0.7716], ["O", 0.6085, 0.1226, 0.5067], ["Ta", 0.234, 0.4771, 0.8143], ["O", 0.7218, 0.152, 0.8046], ["O", 0.3312, 0.5808, 0.8791], ["O", 0.0887, 0.4921, 0.8635], ["N", 0.561, 0.7178, 0.1884], ["Nb", 0.3219, 0.8552, 0.471], ["Nb", 0.7844, 0.0361, 0.8794], ["O", 0.1921, 0.5984, 0.7103], ["O", 0.9412, 0.8093, 0.4028], ["Nb", 0.2819, 0.2314, 0.9483], ["O", 0.4488, 0.7881, 0.9599], ["O", 0.0323, 0.9576, 0.0573], ["Nb", 0.8268, 0.5865, 0.3655], ["O", 0.6875, 0.4051, 0.0286], ["O", 0.8993, 0.8712, 0.9038], ["O", 0.3561, 0.425, 0.716], ["Ta", 0.8107, 0.4874, 0.0839], ["O", 0.409, 0.8104, 0.3545], ["O", 0.2642, 0.3812, 0.9372], ["Nb", 0.9423, 0.4804, 0.8199], ["O", 0.9583, 0.3077, 0.8076], ["Nb", 0.9289, 0.0408, 0.6135], ["Nb", 0.4787, 0.3048, 0.7091], ["O", 0.6586, 0.9979, 0.6562], ["O", 0.9095, 0.0434, 0.7763], ["O", 0.9316, 0.1311, 0.9533], ["O", 0.7459, 0.7454, 0.3453], ["N", 0.8045, 0.6011, 0.1998], ["O", 0.5654, 0.967, 0.3464], ["Ta", 0.2503, 0.3515, 0.5957], ["Nb", 0.4406, 0.6836, 0.8506], ["O", 0.8639, 0.9757, 0.2221], ["Nb", 0.3472, 0.8975, 0.003], ["Nb", 0.711, 0.7348, 0.1818], ["Ta", 0.6805, 0.1589, 0.6438], ["O", 0.7573, 0.961, 0.4288], ["O", 0.8905, 0.888, 0.5937], ["Nb", 0.7945, 0.7996, 0.4948], ["N", 0.826, 0.1445, 0.5861], ["O", 0.7762, 0.0393, 0.0357], ["Ta", 0.5034, 0.8543, 0.2371], ["Nb", 0.5908, 0.9699, 0.5051], ["Nb", 0.8644, 0.2514, 0.2737], ["Nb", 0.1985, 0.7536, 0.699], ["N", 0.7261, 0.7506, 0.7886], ["O", 0.7429, 0.4797, 0.3907], ["O", 0.5559, 0.5918, 0.8887], ["O", 0.3111, 0.7452, 0.5672], ["O", 0.9112, 0.6272, 0.8333], ["O", 0.3893, 0.2211, 0.8302], ["O", 0.0957, 0.7957, 0.8097], ["O", 0.3187, 0.2061, 0.0797], ["N", 0.1806, 0.4662, 0.5194], ["O", 0.0616, 0.1195, 0.6826], ["O", 0.7757, 0.451, 0.8066], ["O", 0.2071, 0.8446, 0.0057], ["Nb", 0.6554, 0.4704, 0.8923], ["Nb", 0.18, 0.0691, 0.562], ["O", 0.5137, 0.1455, 0.7045], ["O", 0.9735, 0.5423, 0.415], ["Ta", 0.9222, 0.051, 0.0929], ["O", 0.6599, 0.9012, 0.1916], ["O", 0.3994, 0.2964, 0.5761], ["O", 0.5126, 0.7304, 0.7241], ["O", 0.1675, 0.8898, 0.6118], ["O", 0.9201, 0.4588, 0.9872], ["O", 0.1735, 0.3475, 0.7265], ["O", 0.0762, 0.7065, 0.5631], ["O", 0.8214, 0.6563, 0.5189], ["O", 0.3458, 0.034, 0.9233], ["O", 0.6802, 0.9384, 0.8536], ["O", 0.1798, 0.8323, 0.3946], ["O", 0.9293, 0.2752, 0.3936], ["O", 0.6204, 0.3047, 0.6457], ["O", 0.2855, 0.0563, 0.6884], ["Nb", 0.6228, 0.8424, 0.7231], ["Nb", 0.0497, 0.8291, 0.955], ["O", 0.5471, 0.3834, 0.8296], ["N", 0.0429, 0.016, 0.497], ["O", 0.9608, 0.171, 0.1802], ["N", 0.6556, 0.8238, 0.5649], ["Nb", 0.8163, 0.7313, 0.9056], ["O", 0.2752, 0.0123, 0.4626], ["Nb", 0.7297, 0.0026, 0.2877], ["Nb", 0.0592, 0.8514, 0.4812], ["O", 0.7361, 0.155, 0.28], ["Nb", 0.0126, 0.1745, 0.8246], ["N", 0.4036, 0.9173, 0.1392], ["O", 0.4508, 0.9321, 0.5397], ["O", 0.9785, 0.4918, 0.664], ["O", 0.312, 0.7784, 0.7895], ["Nb", 0.0565, 0.5494, 0.5454], ["O", 0.7568, 0.7821, 0.0449], ["O", 0.1428, 0.1709, 0.9032], ["O", 0.1954, 0.219, 0.5343], ["Nb", 0.4048, 0.0573, 0.7757], ["O", 0.7506, 0.5912, 0.9744]]}, "structure_after_r2scan": {"lattice_angstrom": [[12.429, 0.202, -0.313], [0.202, 12.117, 0.247], [-0.313, 0.247, 12.341]], "sites_fractional": [["O", 0.8583, 0.3834, 0.2037], ["O", 0.0338, 0.6921, 0.0385], ["O", 0.4993, 0.9325, 0.7792], ["O", 0.6048, 0.1296, 0.4977], ["Ta", 0.2335, 0.4752, 0.8178], ["O", 0.7243, 0.1309, 0.8001], ["O", 0.3332, 0.5804, 0.8748], ["O", 0.0939, 0.4928, 0.8721], ["N", 0.5598, 0.718, 0.1928], ["Nb", 0.3207, 0.8641, 0.4655], ["Nb", 0.7999, 0.0167, 0.8749], ["O", 0.1849, 0.604, 0.7116], ["O", 0.9345, 0.8233, 0.4016], ["Nb", 0.2954, 0.216, 0.9455], ["O", 0.4508, 0.7795, 0.9613], ["O", 0.0252, 0.93, 0.0839], ["Nb", 0.8307, 0.591, 0.3634], ["O", 0.7009, 0.4052, 0.0285], ["O", 0.9023, 0.8569, 0.913], ["O", 0.3555, 0.427, 0.7197], ["Ta", 0.8192, 0.4908, 0.0861], ["O", 0.4081, 0.8133, 0.3554], ["O", 0.2759, 0.3702, 0.9358], ["Nb", 0.9456, 0.4897, 0.8273], ["O", 0.9643, 0.3072, 0.8203], ["Nb", 0.9303, 0.0434, 0.6146], ["Nb", 0.4807, 0.3083, 0.7097], ["O", 0.6535, 0.9934, 0.6484], ["O", 0.9219, 0.0362, 0.7776], ["O", 0.9412, 0.1105, 0.9564], ["O", 0.7475, 0.7475, 0.3424], ["N", 0.8065, 0.6092, 0.1958], ["O", 0.5573, 0.9757, 0.3368], ["Ta", 0.2512, 0.3603, 0.5984], ["Nb", 0.4365, 0.6851, 0.8452], ["O", 0.8477, 0.9673, 0.2233], ["Nb", 0.3474, 0.8922, 0.9933], ["Nb", 0.7045, 0.7426, 0.1763], ["Ta", 0.676, 0.1562, 0.6374], ["O", 0.7492, 0.9673, 0.4233], ["O", 0.8896, 0.8912, 0.5915], ["Nb", 0.7964, 0.8019, 0.4931], ["N", 0.8212, 0.1468, 0.5902], ["O", 0.78, 0.027, 0.0262], ["Ta", 0.4984, 0.8552, 0.2376], ["Nb", 0.5858, 0.9748, 0.496], ["Nb", 0.868, 0.2446, 0.2732], ["Nb", 0.184, 0.764, 0.7087], ["N", 0.7105, 0.7162, 0.7679], ["O", 0.7491, 0.4851, 0.3911], ["O", 0.5558, 0.5906, 0.8836], ["O", 0.3012, 0.7675, 0.5741], ["O", 0.9085, 0.6367, 0.8455], ["O", 0.3989, 0.2176, 0.8254], ["O", 0.091, 0.7848, 0.821], ["O", 0.3404, 0.1891, 0.0766], ["N", 0.1798, 0.4818, 0.5232], ["O", 0.0611, 0.1273, 0.6847], ["O", 0.7831, 0.4542, 0.8099], ["O", 0.2079, 0.8495, 0.0008], ["Nb", 0.6628, 0.4713, 0.8892], ["Nb", 0.1705, 0.0799, 0.5663], ["O", 0.5135, 0.1456, 0.6968], ["O", 0.976, 0.5472, 0.4216], ["Ta", 0.9214, 0.0368, 0.1], ["O", 0.6458, 0.9071, 0.185], ["O", 0.3993, 0.3093, 0.5741], ["O", 0.4981, 0.7321, 0.715], ["O", 0.135, 0.9025, 0.6278], ["O", 0.9281, 0.464, 0.9961], ["O", 0.1753, 0.3536, 0.7266], ["O", 0.0744, 0.7185, 0.5649], ["O", 0.8329, 0.6585, 0.5217], ["O", 0.352, 0.0342, 0.9149], ["O", 0.7115, 0.9025, 0.8382], ["O", 0.173, 0.8475, 0.3977], ["O", 0.9288, 0.2554, 0.3984], ["O", 0.6191, 0.3051, 0.6455], ["O", 0.2872, 0.052, 0.686], ["Nb", 0.6181, 0.8297, 0.7083], ["Nb", 0.053, 0.8142, 0.9706], ["O", 0.5579, 0.3811, 0.8274], ["N", 0.0342, 0.0326, 0.4929], ["O", 0.9593, 0.1568, 0.1854], ["N", 0.653, 0.8219, 0.5514], ["Nb", 0.7928, 0.738, 0.8961], ["O", 0.2631, 0.0179, 0.4712], ["Nb", 0.7174, 0.0093, 0.2806], ["Nb", 0.0531, 0.8656, 0.4795], ["O", 0.7329, 0.1624, 0.2668], ["Nb", 0.0181, 0.1693, 0.8305], ["N", 0.3967, 0.9155, 0.1321], ["O", 0.4498, 0.9408, 0.5354], ["O", 0.9789, 0.5029, 0.6748], ["O", 0.305, 0.7922, 0.7949], ["Nb", 0.0552, 0.5607, 0.5551], ["O", 0.7311, 0.7836, 0.0315], ["O", 0.151, 0.1634, 0.9075], ["O", 0.1912, 0.2305, 0.5376], ["Nb", 0.4123, 0.0552, 0.7695], ["O", 0.7521, 0.5942, 0.9704]]}, "run_times": ["r²SCAN and HSE06 on the channel's crystal in our DFT code (8 atoms): 26 s on 16 vCPUs (Intel Xeon).", "melt, quench and vibrations of the glass with PET-MAD, 6 runs (101 atoms): 965 to 2,262 s each on 4 vCPUs (AMD EPYC, Intel Xeon).", "r²SCAN relaxation of the glass in our DFT code, 6 runs (101 atoms): 347 to 803 s each on 16 vCPUs (AMD EPYC, Intel Xeon).", "levels of the glass in our DFT code, once with HSE06 and twice with dielectric-dependent PBE0, 6 runs (101 atoms): 312 to 714 s each on 16 vCPUs (AMD EPYC, Intel Xeon).", "melt and quench of the insulator on the channel with PET-MAD, 10 runs (218 atoms): 472 to 1,158 s each on 16 vCPUs (AMD EPYC, Intel Xeon).", "r²SCAN relaxation of the stack in our DFT code, 10 runs (218 atoms): 178 to 556 s each on 16 vCPUs (AMD EPYC, Intel Xeon)."]}